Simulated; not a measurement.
{"material": "amorphous SiO₂/largely crystalline HfO₂ with an oxide layer of 50% Nb and 50% Tm", "family": "dipole layers between amorphous silica and largely crystalline hafnia", "design": {"dopant": "Tm", "codopant": "Nb", "share": 50}, "added_cations_1e14_per_cm2": {"Nb": 3.63, "Tm": 3.63}, "method": "Learned potentials made this structure. NEP89 quenched the two films, and PET-MAD relaxed them, and then, with every mass set to 25 u, melted the middle of the stack at 5000 K, held it at 3200 K for 4.5 ps, cooled it to 1400 K in 9 ps and then to 100 K, and relaxed it. r²SCAN in our DFT code at 500 eV (PAW, Γ point, dipole correction) then relaxed it for up to 12 steps, towards 0.12 eV/Å. Atoms tagged 0 stayed where the potentials put them, and those tagged 2 moved as one body. The undoped stacks' and crystalline oxides' values were calculated beforehand in our DFT code, with the same PAW files. A threshold shift is the vacuum step of a blank, which is the same stack with a layer of HfO₂, less this stack's. The learned potential is poor for open 4f shells, so it melted Lu in place of Tm, and only the DFT relaxation tells the two apart. There Tm is trivalent, with its 4f electrons held in the core, so their levels are left out of the gap.", "check_against_measurements": "This method missed its check: for six elements, differences between mean shifts were 0.32 V off, where 0.25 was allowed and predicting no change gives 0.44. That supports a large change's direction, and not its size. The other quantities are unchecked. No measured shift was compared for Nb. No measured shift was compared for Tm.", "limits": "There is no silicon channel, gate metal or fixed charge, and the layer was put at the interface by hand. The potentials have no explicit long-range electrostatics. PET-MAD's energies favour large dipoles more than r²SCAN's do, so it probably exaggerates differences between layers. The slab's free faces can set its gap. The melt's height is fixed by an assumed volume for each oxide, which the added thickness mostly repeats.", "note": "This is one small glass. Its step scatters from glass to glass by 0.6 to 1.2 V, depending on the layer, so only the mean of many is a prediction. A state's shares are as our DFT code divides it among the atoms, and another division would give other shares.", "caution": "Some of these results are doubtful; see the notes after them.", "zero_of_the_shifts": "The blank only adds HfO₂ to HfO₂, which should shift nothing, yet its vacuum step lies 0.26 ± 0.05 V from that of the stack with no layer, for an unknown cause. So the zero of these shifts is unsure by about that much, and those from the blank were mostly more negative than the measured ones. This layer's mean shift is negative from the blank and positive from the stack with no layer, so the calculation doesn't show which way it moves a threshold.", "threshold_shift_of_all_cells_V": {"mean": -0.153, "standard_error": 0.073, "cells": 128, "mean_from_the_stack_with_no_layer": 0.112}, "r2SCAN": {"vacuum_step_hafnia_less_silica_eV": -2.967, "slab_gap_eV": 2.45, "highest_filled_state_shares": {"Si": 0.03, "O": 0.95, "Hf": 0.0, "Nb": 0.0, "Tm": 0.01}, "lowest_empty_state_shares": {"Si": 0.0, "O": 0.3, "Hf": 0.04, "Nb": 0.66, "Tm": 0.0}, "threshold_shift_V": 1.273, "largest_force_left_eV_per_angstrom": 0.179, "dopants": {"Nb": {"effective_coordination_number": 4.93, "oxygen_bond_angstrom": 1.937, "share_of_its_oxygens_on_Si": 0.29, "share_of_its_oxygens_on_Hf": 0.53}, "Tm": {"effective_coordination_number": 5.17, "oxygen_bond_angstrom": 2.201, "share_of_its_oxygens_on_Si": 0.47, "share_of_its_oxygens_on_Hf": 0.59}}, "Si_O_Si_bridges": 42, "oxygens_on_one_Si": 12, "O_O_bonds": 0}, "structure_from_the_learned_potentials": {"cell_angstrom": [10.5, 10.5, 29.0], "elements": "Si O O O O O Si O O O O O Si Si O Si O O O Si O O O Si O Si Si Si O O Si Si O Si Si Si O O O Si Si O Si O O Si O O O O O Si O Si O O O O Si O Si O Si O O O O O O O O O O O O O O O Hf Hf O O O O O Hf Hf Hf Hf O O O O O O O Hf O Hf Hf O Hf O Hf Hf O O O O O Hf O O O O O O Hf O O O Hf O O Hf Hf O Hf O O Hf O Hf Hf O Hf O O O O O O Hf Hf Nb O Nb O Tm O O O Nb O O O Tm O Tm O O Tm Nb O O O O O", "tags": "110111110011111110000100100001110110001000001000001010101010001011100111111222121221212111212211212222212221112112122112121111122212212211122211111111111111111111111111", "positions_angstrom": [[1.302, 2.911, 13.48], [9.337, 7.981, 13.701], [5.498, 1.942, 7.612], [3.245, 6.702, 14.628], [10.469, 2.512, 12.66], [3.476, 7.79, 9.772], [2.456, 6.702, 9.24], [4.754, 1.898, 12.183], [8.62, 5.064, 6.513], [3.021, 6.167, 7.819], [8.343, 9.488, 11.637], [9.353, 4.322, 11.031], [4.794, 8.475, 10.407], [9.678, 2.746, 11.252], [4.161, 5.269, 12.308], [8.135, 8.132, 12.562], [5.336, 7.627, 11.608], [2.45, 4.68, 5.61], [6.457, 4.384, 7.842], [3.416, 8.642, 6.074], [3.221, 0.674, 7.252], [8.162, 5.8, 9.14], [1.993, 8.897, 6.87], [6.089, 3.212, 6.79], [9.679, 7.912, 16.488], [8.752, 9.887, 7.135], [2.376, 6.126, 6.304], [6.188, 8.374, 7.625], [5.011, 3.895, 5.787], [4.21, 9.903, 10.989], [2.623, 5.338, 11.842], [7.582, 0.436, 11.618], [9.232, 0.253, 5.835], [8.091, 5.387, 10.735], [9.708, 7.124, 15.015], [0.744, 7.982, 7.396], [3.233, 3.182, 7.605], [9.786, 8.64, 7.307], [1.042, 7.464, 8.919], [7.53, 5.58, 7.629], [8.826, 3.444, 6.414], [0.48, 1.343, 7.453], [0.002, 1.269, 5.893], [3.533, 9.895, 5.043], [2.343, 5.43, 10.252], [3.462, 3.5, 6.006], [7.404, 2.807, 5.943], [4.726, 8.61, 7.007], [8.807, 0.345, 8.454], [3.287, 2.171, 5.099], [2.253, 9.009, 13.708], [3.953, 1.818, 8.154], [0.85, 10.416, 15.525], [2.821, 0.724, 5.646], [3.963, 1.633, 9.722], [9.991, 2.781, 5.486], [8.382, 1.811, 11.412], [9.069, 2.975, 7.956], [2.034, 7.432, 13.815], [6.768, 6.92, 7.207], [9.789, 1.638, 8.513], [0.836, 6.633, 6.466], [4.802, 0.909, 10.931], [7.237, 9.408, 6.961], [6.374, 0.577, 10.565], [10.406, 2.052, 9.957], [2.166, 1.537, 13.75], [3.229, 7.18, 5.393], [1.272, 0.677, 5.132], [8.238, 6.775, 11.655], [6.789, 4.584, 11.193], [5.946, 8.575, 9.218], [8.532, 5.061, 17.71], [3.953, 3.796, 15.065], [3.722, 3.576, 17.82], [10.09, 5.414, 23.907], [2.032, 5.42, 23.947], [7.6, 3.672, 22.139], [2.426, 0.321, 19.871], [0.884, 0.165, 23.527], [2.634, 9.042, 16.553], [10.127, 3.664, 21.95], [2.034, 8.914, 23.947], [6.338, 5.112, 14.236], [4.834, 5.426, 23.888], [9.742, 1.257, 18.849], [3.465, 8.919, 22.412], [1.186, 3.483, 20.204], [2.464, 7.014, 19.657], [0.967, 7.8, 18.478], [4.836, 1.925, 23.89], [2.866, 8.874, 20.353], [10.126, 7.166, 21.951], [4.875, 7.171, 21.93], [0.756, 1.56, 20.333], [4.131, 0.351, 18.993], [8.718, 5.422, 22.435], [0.428, 3.092, 18.396], [8.717, 1.922, 22.434], [0.885, 7.167, 23.529], [7.603, 7.174, 22.139], [6.125, 0.174, 23.522], [4.834, 8.923, 23.886], [4.605, 8.351, 16.916], [0.886, 3.666, 23.529], [2.346, 0.166, 22.129], [4.874, 3.669, 21.934], [8.612, 2.443, 17.646], [0.87, 5.561, 19.91], [3.345, 5.234, 20.311], [6.127, 3.673, 23.522], [6.068, 2.31, 19.484], [8.578, 5.393, 20.214], [7.274, 5.424, 23.951], [3.11, 2.324, 20.311], [2.349, 3.669, 22.132], [10.09, 8.922, 23.906], [7.915, 9.077, 17.711], [3.706, 7.047, 18.139], [2.036, 1.915, 23.946], [8.714, 2.326, 20.267], [6.127, 7.174, 23.519], [9.609, 10.214, 17.429], [7.663, 9.658, 15.762], [6.988, 6.891, 19.81], [6.917, 5.633, 16.114], [3.405, 1.254, 16.157], [3.466, 1.918, 22.415], [7.277, 1.925, 23.957], [7.599, 0.175, 22.14], [4.588, 3.703, 19.644], [7.274, 8.925, 23.952], [3.465, 5.421, 22.414], [5.953, 0.08, 19.689], [2.346, 7.169, 22.127], [8.717, 8.924, 22.433], [7.924, 0.075, 19.119], [0.671, 5.428, 17.136], [1.2, 0.086, 18.367], [4.873, 0.172, 21.933], [10.094, 1.916, 23.903], [10.125, 0.162, 21.948], [9.968, 6.256, 18.662], [7.686, 3.622, 19.09], [0.739, 9.227, 17.082], [4.604, 9.597, 14.994], [4.685, 2.748, 16.32], [8.844, 5.773, 15.252], [9.928, 3.817, 16.551], [6.278, 8.691, 20.23], [5.911, 9.657, 17.737], [0.985, 3.625, 14.946], [2.601, 0.07, 14.9], [6.795, 7.174, 17.804], [6.23, 3.923, 16.905], [6.104, 5.028, 19.56], [2.322, 5.149, 15.846], [5.952, 1.488, 15.496], [5.598, 3.782, 12.627], [8.775, 7.836, 19.228], [1.994, 4.02, 12.538], [5.222, 6.867, 13.525], [6.375, 10.297, 14.677], [7.053, 0.616, 13.157], [6.844, 8.412, 13.538], [0.827, 6.856, 14.805], [5.556, 7.102, 15.721], [1.898, 6.707, 12.388]]}, "structure_after_r2SCAN": {"cell_angstrom": [10.5, 10.5, 29.0], "elements": "Si O O O O O Si O O O O O Si Si O Si O O O Si O O O Si O Si Si Si O O Si Si O Si Si Si O O O Si Si O Si O O Si O O O O O Si O Si O O O O Si O Si O Si O O O O O O O O O O O O O O O Hf Hf O O O O O Hf Hf Hf Hf O O O O O O O Hf O Hf Hf O Hf O Hf Hf O O O O O Hf O O O O O O Hf O O O Hf O O Hf Hf O Hf O O Hf O Hf Hf O Hf O O O O O O Hf Hf Nb O Nb O Tm O O O Nb O O O Tm O Tm O O Tm Nb O O O O O", "tags": "110111110011111110000100100001110110001000001000001010101010001011100111111222121221212111212211212222212221112112122112121111122212212211122211111111111111111111111111", "positions_angstrom": [[1.363, 2.846, 13.278], [9.28, 7.981, 13.558], [5.498, 1.942, 7.612], [3.383, 6.787, 14.709], [10.395, 2.527, 12.65], [3.391, 8.007, 9.588], [2.46, 6.778, 9.203], [4.81, 1.694, 12.213], [8.62, 5.064, 6.513], [3.021, 6.167, 7.819], [8.476, 9.53, 11.414], [9.407, 4.37, 10.992], [4.764, 8.41, 10.321], [9.716, 2.792, 11.184], [4.176, 5.059, 12.366], [8.194, 8.188, 12.328], [5.148, 7.318, 11.382], [2.45, 4.68, 5.61], [6.457, 4.384, 7.842], [3.416, 8.642, 6.074], [3.221, 0.674, 7.252], [8.193, 5.794, 9.107], [1.993, 8.897, 6.87], [6.089, 3.212, 6.79], [9.451, 7.683, 16.342], [8.752, 9.887, 7.135], [2.376, 6.126, 6.304], [6.188, 8.374, 7.625], [5.011, 3.895, 5.787], [4.348, 9.796, 11.091], [2.673, 5.194, 11.814], [7.683, 0.474, 11.419], [9.232, 0.253, 5.835], [8.115, 5.371, 10.673], [9.702, 7.06, 14.809], [0.744, 7.982, 7.396], [3.233, 3.182, 7.605], [9.786, 8.64, 7.307], [1.0, 7.449, 8.92], [7.53, 5.58, 7.629], [8.826, 3.444, 6.414], [0.48, 1.343, 7.453], [0.002, 1.269, 5.893], [3.533, 9.895, 5.043], [2.464, 5.569, 10.272], [3.462, 3.5, 6.006], [7.404, 2.807, 5.943], [4.726, 8.61, 7.007], [8.807, 0.345, 8.454], [3.287, 2.171, 5.099], [2.396, 8.918, 13.412], [3.953, 1.818, 8.154], [0.809, 10.277, 15.156], [2.821, 0.724, 5.646], [3.974, 1.536, 9.72], [9.991, 2.781, 5.486], [8.366, 1.91, 11.198], [9.069, 2.975, 7.956], [2.136, 7.398, 13.829], [6.768, 6.92, 7.207], [9.789, 1.638, 8.513], [0.836, 6.633, 6.466], [4.852, 0.809, 10.89], [7.237, 9.408, 6.961], [6.415, 0.573, 10.442], [10.476, 2.068, 9.932], [2.155, 1.422, 13.475], [3.229, 7.18, 5.393], [1.272, 0.677, 5.132], [8.234, 6.798, 11.522], [6.823, 4.586, 11.188], [5.975, 8.568, 9.22], [8.618, 4.898, 17.335], [4.137, 3.687, 14.794], [3.653, 3.599, 17.45], [10.095, 5.244, 23.486], [2.038, 5.25, 23.525], [7.606, 3.501, 21.717], [2.396, 0.164, 19.424], [0.89, -0.006, 23.106], [2.621, 9.032, 16.259], [10.133, 3.493, 21.528], [2.039, 8.743, 23.525], [6.476, 4.945, 14.085], [4.84, 5.256, 23.467], [9.729, 1.114, 18.424], [3.471, 8.748, 21.991], [1.207, 3.327, 19.78], [2.424, 6.844, 19.219], [0.912, 7.708, 18.155], [4.841, 1.755, 23.469], [2.915, 8.701, 19.898], [10.132, 6.995, 21.529], [4.881, 7.0, 21.508], [0.751, 1.418, 19.941], [4.084, 0.281, 18.55], [8.723, 5.251, 22.013], [0.5, 2.911, 17.978], [8.723, 1.751, 22.013], [0.891, 6.996, 23.108], [7.608, 7.003, 21.718], [6.131, 0.004, 23.1], [4.84, 8.753, 23.465], [4.491, 8.146, 16.408], [0.892, 3.495, 23.108], [2.352, -0.004, 21.707], [4.88, 3.499, 21.512], [8.665, 2.318, 17.227], [0.856, 5.424, 19.542], [3.328, 5.087, 19.903], [6.133, 3.502, 23.1], [6.031, 2.155, 19.044], [8.582, 5.228, 19.828], [7.28, 5.253, 23.53], [3.11, 2.18, 19.893], [2.355, 3.499, 21.71], [10.096, 8.752, 23.485], [7.842, 8.864, 17.42], [3.511, 6.682, 17.533], [2.042, 1.745, 23.525], [8.698, 2.164, 19.842], [6.133, 7.003, 23.097], [9.56, 10.012, 17.077], [7.618, 9.568, 15.486], [6.946, 6.744, 19.574], [7.064, 5.486, 15.91], [3.413, 1.187, 15.882], [3.472, 1.748, 21.993], [7.283, 1.755, 23.535], [7.604, 0.005, 21.719], [4.595, 3.569, 19.244], [7.28, 8.754, 23.531], [3.471, 5.25, 21.993], [5.886, -0.08, 19.258], [2.352, 6.998, 21.706], [8.722, 8.754, 22.011], [7.831, -0.04, 18.683], [0.738, 5.342, 16.861], [1.152, -0.073, 17.951], [4.879, 0.001, 21.512], [10.1, 1.745, 23.481], [10.131, -0.008, 21.526], [9.915, 6.181, 18.351], [7.672, 3.473, 18.658], [0.655, 9.049, 16.654], [4.612, 9.533, 14.709], [4.758, 2.566, 16.03], [9.014, 5.607, 14.892], [10.073, 3.728, 16.157], [6.231, 8.565, 19.882], [5.786, 9.324, 17.409], [1.251, 3.617, 14.722], [2.612, -0.023, 14.606], [6.901, 6.895, 17.589], [6.266, 3.82, 16.772], [6.102, 4.874, 19.327], [2.653, 5.036, 16.016], [6.004, 1.43, 15.175], [5.693, 3.582, 12.585], [8.745, 7.76, 19.055], [2.015, 3.763, 12.136], [5.355, 6.693, 13.309], [6.406, 10.182, 14.341], [7.279, 0.636, 12.996], [6.792, 8.493, 13.138], [0.849, 7.288, 14.873], [5.848, 7.072, 15.422], [1.869, 6.375, 12.629]]}, "notes_on_the_results": {"known_limit": "Where our DFT code holds a lanthanide's 4f shell in the core, it uses pslibrary's PAW files with an added f projector. That projector was set by agreement with VASP, so a repeat in VASP isn't wholly independent. "}, "run_times": ["melt and quench of 2 cells with the learned potential PET-MAD, 64 runs (168 atoms): 2,195 to 6,364 s each on 4 vCPUs (AMD EPYC, Intel Xeon).", "r²SCAN relaxation in our DFT code, 128 runs (168 atoms): 156 to 834 s each on 16 vCPUs (AMD EPYC, Intel Xeon).", "HSE06 single point in our DFT code, 4 runs (168 atoms): 662 to 961 s each on 16 vCPUs (AMD EPYC)."]}